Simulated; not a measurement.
{"formula": "Ti3Sn", "space_group": "Cmcm", "property": "pair of antisites", "of": {"defect": "Sn and Ti on each other's sites", "charge": 0}, "method": {"name": "r²SCAN supercell, relaxed in a fixed cell", "program": "dft", "known_error": "It wasn't checked against measurement; in seven tests a larger cell changed it by up to 0.34 eV, and may change it by more where the two atoms aren't neighbours or leave their sites."}, "notes": ["Those differ slightly, which adds to the error of any difference between the runs, and can by itself fail a check.", "Two nearby atoms of unlike elements, from among Sn and Ti, were exchanged in an antiferromagnetic supercell of 64 atoms that repeats every 11.2 Å, and all atoms were relaxed in the fixed cell.", "An element's sites are numbered in the order in which the structure lists them.", "The values leave out spin–orbit coupling.", "The remaining notes are on the crystal's structure and ground state.", "r²SCAN can give a metal moments that are too large, or that the real one lacks, and can choose the wrong order."], "caution": "The crystal's structure or ground state is in some doubt; see the notes after the results.", "values": {"energy_to_exchange_two_nearby_atoms_eV": 1.62}, "structure": {"cell": {"a": 5.736, "b": 10.629, "c": 4.739}, "sites": [["Ti", "4c", 0, 0.1826, 0.25], ["Ti", "8g", 0.2365, 0.9283, 0.25], ["Sn", "4c", 0, 0.6667, 0.25]], "relaxed_in": "r²SCAN", "starting_structure": "a calculated one from the Materials Project"}, "ground_state": {"method": "r²SCAN", "program": "dft", "energy_above_hull_meV_per_atom": 5, "magnetic_order": "antiferromagnetic"}, "notes_on_the_results": {"notes": ["The cheapest pair is Sn–Ti2 (3.01 Å), whose exchange takes 1.62 eV.", "The mean distance to the atoms that were nearest to each site goes from 2.96 to 2.91 Å with Ti on Sn's site (11 Ti and 1 Sn, which end at 2.76 to 3.17 Å) and from 2.93 to 2.95 Å with Sn on Ti2's site (8 Ti and 2 Sn, which end at 2.77 to 3.16 Å).", "The exchanged atoms' moments: Ti +0.1 μB, against −0.9 on its own site. Each is counted in a sphere whose size follows the atom's shortest bond, so part of a change can come from that. It has a net moment of 1.93 μB.", "A learned potential (PET-OMat) gave DFT its first guesses, and found no other low minimum by pushing the atoms around this pair, leaving aside any in which it goes back. Also relaxed: Sn–Ti2 (2.96 Å), 0.01 eV higher; Sn–Ti2 (2.98 Å), 0.18 eV higher; Sn–Ti2 (3.12 Å), 0.19 eV higher; Sn–Ti2 (2.93 Å), 0.21 eV higher; Sn–Ti2 (3.06 Å), 0.27 eV higher; Sn–Ti1 (2.86 Å), 0.36 eV higher; Sn–Ti1 (2.88 Å), 0.58 eV higher.", "The remaining notes are on the crystal's structure and ground state.", "The crystal lies 5 meV per atom above another structure of this formula, one built by analogy in space group Pm-3n.", "In its magnetic order, a distortion strains the crystal by up to 0.9% and shifts atoms by up to 0.08 Å, which is averaged out in the structure that is given."]}, "run_times": {"this_property": ["The learned potential PET-OMat, relaxations of a supercell with an antisite pair (64 atoms, 8 defect positions): 27 s on 16 vCPUs (Intel Xeon).", "r²SCAN relaxation in a fixed cell, 8 runs (64 atoms, 16 k-points, spin-polarised): from 3.5 min (5 steps) to 5.3 min (6 steps) on 16 vCPUs (AMD EPYC), summing to 34 min.", "r²SCAN single point, 13 runs (spin-polarised): from 37 s (16 atoms, 64 k-points) to 3.1 min (64 atoms, 16 k-points) on 16 vCPUs (AMD EPYC), summing to 28 min.", "r²SCAN single point, 2 runs (64 atoms, 5×5×5 k-mesh, spin-polarised): 8.3 to 10 min each on 32 vCPUs (AMD EPYC).", "r²SCAN single point, 4 runs (64 atoms, 16 k-points, spin-polarised): 6.7 to 9.7 min each on 16 vCPUs (AMD EPYC), summing to 33 min.", "r²SCAN relaxation in a fixed cell (64 atoms, 16 k-points, spin-polarised, 4 steps): 24 min on 16 vCPUs (AMD EPYC).", "Together these used 42 vCPU-hours.", "Its runs, timed or not, include those on the perfect crystal."]}}